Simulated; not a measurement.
{"formula": "SrSiO3", "space_group": "P2_1/c", "property": "surface energy and band edges", "of": {"face": "(0 0 1)", "termination": "O, with SrO at 1.33 Å beneath it as cut"}, "method": {"name": "r²SCAN on a slab", "program": "dft"}, "notes": ["The cut isn't flat, but goes round some atoms.", "The cut breaks 13.2 Sr–O (2.71 to 3.05 Å) and 4.4 Si–O (1.59 Å) bonds per nm², for the two new faces together.", "The slab is bare and stoichiometric. A learned potential (PET-OMat) chose its cut and starting positions, from which r²SCAN relaxed it, with its middle held.", "The remaining notes are on the crystal's structure and ground state.", "The measured crystal that matches it was made under high pressure, and may be only metastable at normal pressure.", "A real form can lie above another if it is made at high pressure or temperature. DFT can also misrank two forms, as r²SCAN puts rutile above anatase, and hcp Co above bcc.", "The gap in r²SCAN is typically 20 to 30% too narrow, by our tests."], "caution": "Some of these results are doubtful; see the notes after them.", "structure": {"cell": {"a": 7.476, "b": 6.079, "c": 13.487, "beta": 117}, "sites": [["Sr", "4e", 0.2151, 0.0994, 0.1256], ["Sr", "4e", 0.2565, 0.5907, 0.3404], ["Si", "4e", 0.1586, 0.0881, 0.4081], ["Si", "4e", 0.4505, 0.6498, 0.1183], ["O", "4e", 0.0122, 0.6163, 0.8529], ["O", "4e", 0.0564, 0.176, 0.8997], ["O", "4e", 0.3072, 0.0898, 0.3441], ["O", "4e", 0.318, 0.0596, 0.5422], ["O", "4e", 0.3979, 0.629, 0.5471], ["O", "4e", 0.4333, 0.6737, 0.2312]], "relaxed_in": "r²SCAN", "starting_structure": "a measured one from the Crystallography Open Database", "slab": {"atoms": 80, "thickness_A": 24.0, "surface_cell": {"a": 6.08, "b": 7.48, "gamma": 90.0}}}, "values": {"surface_energy_J_per_m2": null, "ionisation_energy_eV": null, "electron_affinity_eV": null}, "ground_state": {"method": "r²SCAN", "program": "dft", "energy_above_hull_meV_per_atom": 26, "magnetic_order": "none"}, "notes_on_the_results": {"notes": ["More than 3.5 Å below the face, neighbouring atoms move 0.6 Å against each other as the slab relaxes, so it may no longer be a piece of this crystal. So its figures are unreliable, and none is given as a value.", "The remaining notes are on the crystal's structure and ground state.", "The crystal lies 26 meV per atom above another structure of this formula, a measured one (COD 2006166) in space group C2/c."], "on_the_method": {"known_error": "None applies, since it gives no value."}}, "run_times": {"this_property": ["The learned potential PET-OMat, first guess at the structure, which DFT may not use (40 atoms): 17 s on 4 vCPUs (AMD EPYC).", "The learned potential PET-OMat, screening and relaxations of candidate slabs, 4 runs: from 2.6 min (at most 128 atoms, 1 face) to 20 min (at most 128 atoms, 13 faces) on 16 vCPUs (AMD EPYC), summing to 37 min.", "r²SCAN relaxation in a fixed cell, 8 runs (cell with vacuum): from 26 s (40 atoms, 9 k-points, 6 steps) to 1.7 min (80 atoms, 9 k-points, 9 steps) on 16 vCPUs (AMD EPYC), summing to 8.8 min.", "r²SCAN single point, 13 runs: from 10 s (40 atoms, 24 k-points) to 84 s (120 atoms, 8 k-points, cell with vacuum) on 16 vCPUs (AMD EPYC), summing to 7.3 min.", "r²SCAN single point (40 atoms, 4 k-points, cell with vacuum): 32 s on 4 vCPUs (AMD EPYC).", "r²SCAN single point with band energies, 4 runs (cell with vacuum): from 94 s (80 atoms, 12 k-points, bands at 16 k-points) to 2.9 min (120 atoms, 8 k-points, bands at 14 k-points) on 16 vCPUs (AMD EPYC), summing to 8.4 min.", "r²SCAN single point with band energies, 2 runs (40 atoms, bands at 1 k-point): 18 s (12 k-points) and 21 s (18 k-points) on 4 vCPUs (AMD EPYC).", "HSE06 single point with band energies (40 atoms, 12 k-points, bands at 1 k-point): 47 s on 16 vCPUs (AMD EPYC).", "HSE06 single point, 3 runs (cell with vacuum): from 7.2 min (40 atoms, 4 k-points) to 62 min (80 atoms, 2 k-points) on 16 vCPUs (AMD EPYC), summing to 81 min.", "Together these used 38 vCPU-hours.", "These runs were for 4 cuts of its faces together."]}}